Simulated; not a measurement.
{"formula": "ZnCO3", "space_group": "R-3c", "property": "electric field gradients and quadrupole couplings", "method": {"name": "r²SCAN", "program": "dft", "known_error": "In our tests on 74 crystals, 83 quadrupole couplings of various elements lay typically 10% from the measured ones, and within 25% four times in five, though small ones can be far off."}, "notes": ["The gradients are for atoms at rest. Vzz is the tensor's principal value of largest size. A coupling is the size of eQVzz/h, for the isotope's tabulated quadrupole moment Q (Stone, IAEA, INDC(NDS)-0833, 2021).", "The remaining notes are on the crystal's structure and ground state.", "The gap in r²SCAN is typically 20 to 30% too narrow, by our tests."], "caution": "Some of these results are doubtful; see the notes after them.", "values": {"sites": {"Zn": {"Vzz_1e21_V_per_m2": -1.37, "asymmetry": 0.0, "Vzz_axis": "along c", "isotope": "67Zn", "quadrupole_coupling_size_MHz": 4.05, "highest_NQR_line_MHz": 1.21}, "C": {"Vzz_1e21_V_per_m2": 2.92, "asymmetry": 0.0}, "O": {"Vzz_1e21_V_per_m2": -12.2, "asymmetry": 0.99, "isotope": "17O", "quadrupole_coupling_size_MHz": 7.53, "highest_NQR_line_MHz": 2.0}}}, "structure": {"cell": {"a": 4.651, "c": 14.962}, "sites": [["Zn", "6b", 0, 0, 0], ["C", "6a", 0, 0, 0.25], ["O", "18e", 0.2763, 0, 0.25]], "relaxed_in": "r²SCAN", "starting_structure": "a measured one from the Crystallography Open Database"}, "ground_state": {"method": "r²SCAN", "program": "dft", "energy_above_hull_meV_per_atom": 0, "magnetic_order": "none"}, "notes_on_the_results": {"notes": ["Where the asymmetry is near 1, Vzz's sign and axis say little."]}, "run_times": {"this_property": ["r²SCAN single point with electric field gradients (10 atoms, 448 k-points): 3 s on 4 vCPUs (AMD EPYC)."]}}